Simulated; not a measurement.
{"formula": "CeRhPb", "space_group": "P-62m", "property": "magnetic moments under pressure", "method": {"name": "r²SCAN, from cells of slightly less and more volume with the shape and atoms relaxed, at 0 K", "program": "dft", "known_error": "In our tests of r²SCAN on three strongly magnetic metals, the net moment's fall with pressure was within 12% of the measured one in two of them, but three times too small in YFe₂, and in 29 crystals whose d ln m/d ln V was 1 or more, another meta-GGA found no magnetic order in half, and typically differed by a factor of two in the rest."}, "notes": ["The values leave out spin–orbit coupling.", "The remaining notes are on the crystal's structure and ground state.", "r²SCAN leaves the 4f electron of trivalent Ce at the Fermi level, which can make an insulator a metal. A partly filled 4f shell has several states in r²SCAN, and a calculation can end in one that is up to 0.1 eV per atom above the lowest.", "r²SCAN can give a metal moments that are too large, or that the real one lacks, and can choose the wrong order."], "caution": "Some of these results are doubtful; see the notes after them.", "values": {"log_moment_slope_with_log_volume": null, "hydrostatic_bulk_modulus_GPa": null}, "structure": {"cell": {"a": 7.748, "c": 3.991}, "sites": [["Ce", "3f", 0.411, 0, 0], ["Rh", "1a", 0, 0, 0], ["Rh", "2d", "1/3", "2/3", 0.5], ["Pb", "3g", 0.7417, 0, 0.5]], "relaxed_in": "r²SCAN", "starting_structure": "a calculated one from the Materials Project"}, "ground_state": {"method": "r²SCAN", "program": "dft", "energy_above_hull_meV_per_atom": 0, "magnetic_order": "antiferromagnetic", "kind_of_order_is_decided_in_this_method": false}, "notes_on_the_results": {"notes": ["Under pressure the cell's shape doesn't follow smoothly, so the numbers that follow may be far off, and don't count as results. With 2% less and more volume (steps of 0.02 in ln V), and the shape and atoms relaxed, in the same magnetic order, the pressure changes by +1.93 and −1.75 GPa, which is a bulk modulus of 92.0 GPa. Each 1% of volume changes a by 0.36% and c by 0.28%. The integral of the spin density's size, which is 0.31 μB per atom, changes by −3.92% when squeezed and by +3.60% when stretched, so d ln m/d ln V is 1.88.", "Its elastic constants didn't settle whether the structure is mechanically stable, and these results are for it with its symmetry kept.", "The remaining notes are on the crystal's structure and ground state.", "Learned potentials relaxed some other structures of this formula and put them higher, and DFT didn't calculate them, so one may still be lower.", "The magnetic order is undecided, since the lowest states are too close to rank with confidence."]}, "run_times": {"this_property": ["r²SCAN relaxation in a fixed cell, 8 runs (18 atoms, 240 k-points, spin-polarised): from 18 min (4 steps) to 31 min (8 steps) on 16 vCPUs (AMD EPYC), summing to 3.0 h.", "r²SCAN relaxation in a fixed cell (18 atoms, 240 k-points, spin-polarised, 7 steps): 63 min on 32 vCPUs (AMD EPYC).", "r²SCAN relaxation in a fixed cell, with its SCF unconverged (18 atoms, 240 k-points, spin-polarised): 12 min on 16 vCPUs (AMD EPYC).", "Together these used 85 vCPU-hours."]}}